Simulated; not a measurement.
{"material": "P4₂/mnm IrO₂(110) on Fm-3m Pt(100)", "family": "joints between two conductors", "design": {"substrate": "Pt", "film": "IrO2", "fit": 1}, "method": "One abrupt interface between two stoichiometric slabs in vacuum, at 0 K, with the film strained to the substrate. Indices are on the axes of each space group's standard setting. Each crystal was relaxed beforehand in r²SCAN+rVV10 in VASP. The learned potential PET-MAD ranked its faces and endings, and with D3 chose the arrangement, and but for magnetic metals and some other magnets set the film's thinning and inner displacements and each slab's far face, which DFT holds as they are. r²SCAN+rVV10 in our DFT code (PAW, 480 eV, dipole correction) relaxed up to 6 Å on each side of the interface, and the same atoms of each slab alone, for up to three pairs of endings. The values are those of the pair with the highest work of separation less the cost of its two cuts, which is the potential's less what the bare slabs gain in DFT.", "check_against_measurements": {"summary": "The works were compared with published values for 30 pairs. The 6 pairs of solid elements, whose values rest on estimated surface energies, were 0.27 J/m² off (root mean square), but the 24 of a metal on a carbide, nitride or boride, mostly measured as liquid drops and then raised by 28% (the median by which the solid metals' calculated surface energies exceed their liquids' measured surface tensions), were 1.3 J/m² too high on average, and their differences hardly beat predicting none (1.15 against 1.26 J/m²). The work functions of 41 faces, nearly all of elements, were 0.31 eV off, and 0.11 eV too low on average. Works between other compounds, and the distance, are unchecked. About a fifth of the library was added after this comparison: most of its magnets, ordered alloys and semimetals, every crystal of over 24 atoms, and those with Pr, Nd or a noble gas.", "properties": {"work of separation": {"bar": "missed, with an error in a change of 1.18 J/m², against a bar of 0.45 and 1.44 for predicting no change", "least_change_taken_as_resolved": "1.45 J/m²"}, "contact potential": {"bar": "missed, with an error in a change of 0.41 eV, against a bar of 0.30 and 0.82 for predicting no change", "least_change_taken_as_resolved": "0.45 eV"}}}, "warnings": ["Nothing tests how far the two crystals would react in time, or whether this interface could be grown. Other faces, endings or oxygen contents can give very different values."], "substrate": {"formula": "Pt", "space_group": "Fm-3m", "lattice_lengths_A": [3.935, 3.935, 3.935], "face": "(100)", "cells_in_the_ending": 1, "outer_planes_before_relaxing": "Pt, Pt at 2.0 Å", "bare_work_function_eV": 5.83}, "film": {"formula": "IrO2", "space_group": "P4_2/mnm", "lattice_lengths_A": [4.47, 4.47, 3.159], "face": "(110)", "cells_in_the_ending": 1, "outer_planes_before_relaxing": "O, Ir₂O₂ at 1.2 Å, O at 2.4 Å", "on_the_relaxed_bare_face": "each element's outermost atom lies at a depth of 0.0 Å for O and 1.2 Å for Ir", "note": "The lattice lengths are the unstrained crystal's, and the bare levels the strained film's.", "bare_work_function_eV": 6.01}, "fit": "2 cells of IrO₂(110) on 5 of Pt(100), with [1-10] along [01-3], in 38.7 Å² and 78 atoms; the film is strained by −1.5% and −1.6% in the plane and +0.8% along its normal", "values": {"work_of_separation_J_per_m2": 2.4, "shortest_distance_across_A": 1.99, "contact_potential_eV": 0.19}, "standard_errors": {}, "definitions": {"work_of_separation_J_per_m2": "The energy to part the interface into two relaxed slabs, with the film still strained.", "shortest_distance_across_A": "The shortest distance between an atom of the substrate and one of the film.", "contact_potential_eV": "The film's work function less the substrate's, on the bare faces that join."}, "search": ["the learned potential PET-MAD, with D3's dispersion, relaxed 32 placings, and has a work of separation of 2.29 J/m² for this one", "IrO₂ ends, before relaxing and in one cell of its face, in O, Ir₂O₂ at 1.2 Å, O at 2.4 Å"], "other_endings": [], "bonding": "shortest distance across 1.99 Å (O–Pt, the film's atom first); contacts within 1.17 times their covalent radii and 0.7 Å of both atoms' shortest: O–Pt 7.7 per nm² at 1.99–2.29 Å, Ir–Pt 5.2 per nm² at 2.64–2.67 Å", "structure": {"cell_A": [[2.783, 5.566, 0.0], [-5.566, 2.783, 0.0], [0.0, 0.0, 38.4]], "symbols": "Pt Pt Pt Pt Pt Pt Pt Pt Pt Pt Pt Pt Pt Pt Pt Pt Pt Pt Pt Pt Pt Pt Pt Pt Pt Pt Pt Pt Pt Pt O Ir Ir O O O O Ir Ir O O O O Ir Ir O O O O Ir Ir O O O O Ir Ir O O O O Ir Ir O O O O Ir Ir O O O O Ir Ir O O O", "substrate_atoms": 30, "positions_from_the_learned_potential_A": [[-1.39, 4.18, 7.5], [-2.78, 2.78, 9.41], [-1.39, 4.17, 11.37], [-2.76, 2.79, 13.34], [-1.38, 4.26, 15.31], [-2.71, 2.89, 17.16], [-1.39, 6.96, 7.5], [-2.78, 5.57, 9.41], [-1.39, 6.96, 11.37], [-2.77, 5.56, 13.33], [-1.4, 6.95, 15.34], [-3.02, 5.67, 17.51], [-4.17, 4.18, 7.5], [2.78, 5.57, 9.41], [-4.18, 4.17, 11.37], [-0.0, 0.01, 13.33], [-4.14, 4.16, 15.32], [2.6, 5.52, 17.16], [1.39, 4.18, 7.5], [-0.0, 2.78, 9.41], [1.39, 4.17, 11.37], [0.03, 2.78, 13.33], [1.41, 4.19, 15.28], [-0.04, 2.81, 17.12], [-1.39, 1.39, 7.5], [-0.0, 5.57, 9.41], [-1.39, 1.39, 11.37], [-0.01, 5.57, 13.34], [-1.43, 1.36, 15.26], [-0.33, 5.38, 17.62], [-3.7, 5.95, 30.9], [-5.08, 3.18, 29.65], [-2.3, 5.26, 29.74], [-1.44, 6.98, 29.78], [-3.16, 3.54, 29.76], [-3.7, 5.95, 28.47], [-5.13, 3.09, 27.73], [-3.72, 5.91, 26.52], [-3.72, 2.43, 26.51], [-2.86, 4.14, 26.54], [-1.79, 6.28, 26.5], [-5.11, 3.13, 25.28], [-3.72, 5.9, 24.55], [-5.11, 3.13, 23.33], [-2.32, 5.21, 23.31], [-1.47, 6.92, 23.29], [-3.18, 3.5, 23.34], [-3.73, 5.89, 22.07], [-5.05, 3.24, 21.39], [-3.64, 5.93, 20.03], [-3.69, 2.47, 20.17], [-2.77, 4.17, 20.01], [-1.75, 6.32, 20.24], [-5.08, 3.19, 18.96], [-0.92, 4.56, 30.9], [-2.3, 1.79, 29.65], [0.48, 3.87, 29.74], [1.34, 5.59, 29.78], [-0.38, 2.15, 29.76], [-0.91, 4.56, 28.47], [-2.34, 1.69, 27.73], [-0.93, 4.52, 26.52], [-0.93, 1.04, 26.51], [-0.08, 2.75, 26.54], [0.99, 4.89, 26.5], [-2.32, 1.73, 25.28], [-0.93, 4.51, 24.55], [-2.32, 1.74, 23.33], [0.46, 3.82, 23.31], [1.31, 5.53, 23.3], [-0.4, 2.11, 23.35], [-0.95, 4.45, 22.07], [-2.29, 1.78, 21.38], [-0.85, 4.59, 20.05], [-0.9, 1.1, 20.15], [-0.02, 2.81, 19.93], [1.08, 4.92, 20.15], [-2.43, 1.63, 18.84]], "relaxed_positions_A": [[-1.39, 4.18, 7.5], [-2.78, 2.78, 9.41], [-1.39, 4.17, 11.37], [-2.77, 2.8, 13.34], [-1.4, 4.26, 15.29], [-2.71, 2.9, 17.17], [-1.39, 6.96, 7.5], [-2.78, 5.57, 9.41], [-1.39, 6.96, 11.37], [-2.78, 5.57, 13.32], [-1.41, 6.95, 15.33], [-3.01, 5.64, 17.46], [-4.17, 4.18, 7.5], [2.78, 5.57, 9.41], [-4.18, 4.17, 11.37], [0.0, 0.0, 13.31], [-4.17, 4.16, 15.3], [2.56, 5.5, 17.15], [1.39, 4.18, 7.5], [-0.0, 2.78, 9.41], [1.39, 4.17, 11.37], [0.01, 2.78, 13.32], [1.38, 4.2, 15.24], [-0.05, 2.8, 17.11], [-1.39, 1.39, 7.5], [-0.0, 5.57, 9.41], [-1.39, 1.39, 11.37], [-0.02, 5.58, 13.32], [-1.44, 1.38, 15.25], [-0.31, 5.4, 17.57], [-3.68, 5.95, 30.89], [-5.07, 3.18, 29.63], [-2.29, 5.26, 29.72], [-1.43, 6.98, 29.77], [-3.15, 3.54, 29.74], [-3.68, 5.95, 28.46], [-5.11, 3.08, 27.71], [-3.7, 5.91, 26.5], [-3.7, 2.43, 26.5], [-2.85, 4.14, 26.53], [-1.78, 6.28, 26.49], [-5.09, 3.12, 25.27], [-3.7, 5.9, 24.54], [-5.1, 3.13, 23.32], [-2.31, 5.21, 23.29], [-1.46, 6.92, 23.29], [-3.17, 3.49, 23.33], [-3.72, 5.89, 22.06], [-5.06, 3.22, 21.38], [-3.64, 5.9, 20.01], [-3.69, 2.44, 20.17], [-2.79, 4.14, 20.05], [-1.75, 6.29, 20.22], [-5.08, 3.15, 18.96], [-0.9, 4.55, 30.89], [-2.29, 1.78, 29.63], [0.5, 3.87, 29.72], [1.36, 5.59, 29.77], [-0.36, 2.15, 29.74], [-0.9, 4.56, 28.46], [-2.33, 1.69, 27.71], [-0.92, 4.51, 26.5], [-0.92, 1.03, 26.5], [-0.06, 2.75, 26.53], [1.01, 4.89, 26.49], [-2.31, 1.73, 25.27], [-0.92, 4.51, 24.54], [-2.31, 1.73, 23.31], [0.47, 3.81, 23.3], [1.33, 5.53, 23.29], [-0.39, 2.1, 23.34], [-0.94, 4.45, 22.06], [-2.28, 1.77, 21.37], [-0.86, 4.55, 20.03], [-0.9, 1.06, 20.14], [-0.03, 2.77, 19.93], [1.07, 4.89, 20.13], [-2.43, 1.62, 18.85]], "largest_force_eV_per_A": 0.016}, "run_times": ["structure search with the learned potential PET-MAD and D3 (78 atoms): 139 s on 16 vCPUs (AMD EPYC).", "r²SCAN+rVV10 relaxation of a slab in our DFT code, 3 runs (30 to 78 atoms): 52 to 254 s each on 16 vCPUs (AMD EPYC).", "r²SCAN+rVV10 single point of a slab in our DFT code, 3 runs (30 to 78 atoms): 28 to 191 s each on 16 vCPUs (AMD EPYC)."]}